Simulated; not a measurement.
{"series": "the step the O vacancy + H₂ → 2 H on its cations, at the O vacancy of amorphous HfO₂ in a stack of amorphous HfO₂ on amorphous In₃GaZn₂O₈, by its depth at interface 2, amorphous In₃GaZn₂O₈ over amorphous HfO₂", "what_changes": "its depth, and with it the local bonds and strain, which differ from site to site", "about": "These values are gathered from the members' own records, and the series may have further members that aren't given here. A pair of members is compared in the methods that have both. The methods disagree on it if two put it in opposite orders, each by more than any stated margin, and it's otherwise too close to tell if one is within that margin. Signs are counted likewise. A percentage is null where the mean size is within the margin. Agreement between methods doesn't show that they're right.", "quantities": [{"quantity": "the reverse barrier, in eV", "methods_and_checks": ["Plane-wave PAW DFT, with waves that fade out about a cutoff of 510 eV and end at 561, the one k-point (¼, ¼, ¼) and 0.01 eV of Gaussian smearing. A learned potential proposed each route, and r²SCAN and HSE06 each relaxed its ends and its elastic band, unless a member's note says otherwise. The other hybrids are single points on HSE06's path, and the other functionals on r²SCAN's. Each member has its own lowest route, so the partner atoms can differ, as well as what the series changes. A route has a start and an end. Each is this route's own local minimum, with the reactants or the products side by side, and their lowest form can lie well under it. A site alone was relaxed once from the clean stack's structure, with no search for lower forms. Against 10 measured activation energies of H₂'s reaction with dangling bonds and of the H's loss, with zero-point terms, HSE06 was 0.35 eV off on average (16% of their size). That missed our marks, but beat predicting no change between like cases. The others' mean misses were: HISS 0.36 eV (17%), r²SCAN 0.39 eV (18%). At the Si and Ge of a channel, its barriers counted from H₂ in the gas were on average 0.33 eV too low (21%), and its energies to free an H atom 0.48 eV too high (18%). Some of the measured barriers count from H₂ dissolved in the oxide, which could move that first error by 0.1 eV (6%) either way. Those are all in Si, SiGe, SiC or SiO₂, and no other material's, passivant's or step's energy was checked."], "members": [{"member": "at a depth of 0.0 Å (O125, which was bonded to two Hf and one In)", "note": "In HSE06 and r²SCAN an atom over 5 Å away moves by over 0.4 Å between the ends, so the energies may include a change in the stack itself. In r²SCAN the program warned that an end may lie above its minimum, which would make the barrier from it too low. The two paths differ in whether In5–O195, In6–O75 and In39–H262 change, so some of the functionals' spread may come from that.", "HSE06": 0.82, "HISS": 1.15, "r²SCAN": 0.67, "r²SCAN+rVV10": 0.67, "RPBE": 0.39}, {"member": "at a depth of 1.4 Å (O111, which was bonded to three Hf and one In)", "note": "In r²SCAN the start's H₂ is stretched, so it is bound to the site and not free. In r²SCAN the start lies under 0.03 eV below the top, and so is hardly a minimum. The two paths differ in whether Hf152–H261, Hf157–H261, Hf151–H261, Hf151–H262 and Hf157–H262 change, so some of the functionals' spread may come from that.", "HSE06": 1.31, "HISS": 1.47, "r²SCAN": 1.26, "r²SCAN+rVV10": 1.25, "RPBE": 1.1}], "agreement": {"margin": 0.05, "all methods": {"on_each_member's_sign": {"agree": 2, "disagree": 0}, "on_each_pair's_order": {"agree": 1, "disagree": 0}}, "HISS against HSE06": {"on_each_member's_sign": {"agree": 2, "disagree": 0}, "on_each_pair's_order": {"agree": 1, "disagree": 0}, "mean_difference": 0.245, "mean_absolute_difference_as_percent_of_the_mean_size": 23.0, "mean_absolute_difference_in_changes_between_members_as_percent_of_their_mean_size": 34.7}, "r²SCAN against HSE06": {"on_each_member's_sign": {"agree": 2, "disagree": 0}, "on_each_pair's_order": {"agree": 1, "disagree": 0}, "mean_difference": -0.1, "mean_absolute_difference_as_percent_of_the_mean_size": 9.4, "mean_absolute_difference_in_changes_between_members_as_percent_of_their_mean_size": 20.4}, "r²SCAN+rVV10 against HSE06": {"on_each_member's_sign": {"agree": 2, "disagree": 0}, "on_each_pair's_order": {"agree": 1, "disagree": 0}, "mean_difference": -0.105, "mean_absolute_difference_as_percent_of_the_mean_size": 9.9, "mean_absolute_difference_in_changes_between_members_as_percent_of_their_mean_size": 18.4}, "RPBE against HSE06": {"on_each_member's_sign": {"agree": 2, "disagree": 0}, "on_each_pair's_order": {"agree": 1, "disagree": 0}, "mean_difference": -0.32, "mean_absolute_difference_as_percent_of_the_mean_size": 30.0, "mean_absolute_difference_in_changes_between_members_as_percent_of_their_mean_size": 44.9}}}, {"quantity": "the top's height over the separated reactants, with the site neutral, any molecule in the gas and any carrier at the band edge of amorphous In₃GaZn₂O₈, in eV", "methods_and_checks": ["Plane-wave PAW DFT, with waves that fade out about a cutoff of 510 eV and end at 561, the one k-point (¼, ¼, ¼) and 0.01 eV of Gaussian smearing. A learned potential proposed each route, and r²SCAN and HSE06 each relaxed its ends and its elastic band, unless a member's note says otherwise. The other hybrids are single points on HSE06's path, and the other functionals on r²SCAN's. Each member has its own lowest route, so the partner atoms can differ, as well as what the series changes. A route has a start and an end. Each is this route's own local minimum, with the reactants or the products side by side, and their lowest form can lie well under it. A site alone was relaxed once from the clean stack's structure, with no search for lower forms. Against 10 measured activation energies of H₂'s reaction with dangling bonds and of the H's loss, with zero-point terms, HSE06 was 0.35 eV off on average (16% of their size). That missed our marks, but beat predicting no change between like cases. The others' mean misses were: HISS 0.36 eV (17%), r²SCAN 0.39 eV (18%). At the Si and Ge of a channel, its barriers counted from H₂ in the gas were on average 0.33 eV too low (21%), and its energies to free an H atom 0.48 eV too high (18%). Some of the measured barriers count from H₂ dissolved in the oxide, which could move that first error by 0.1 eV (6%) either way. Those are all in Si, SiGe, SiC or SiO₂, and no other material's, passivant's or step's energy was checked."], "members": [{"member": "at a depth of 0.0 Å (O125, which was bonded to two Hf and one In)", "note": "In HSE06 and r²SCAN an atom over 5 Å away moves by over 0.4 Å between the ends, so the energies may include a change in the stack itself. In r²SCAN the program warned that an end may lie above its minimum, which would make the barrier from it too low. The two paths differ in whether In5–O195, In6–O75 and In39–H262 change, so some of the functionals' spread may come from that.", "HSE06": 0.96, "HISS": 0.99}, {"member": "at a depth of 1.4 Å (O111, which was bonded to three Hf and one In)", "note": "In r²SCAN the start's H₂ is stretched, so it is bound to the site and not free. In r²SCAN the start lies under 0.03 eV below the top, and so is hardly a minimum. The two paths differ in whether Hf152–H261, Hf157–H261, Hf151–H261, Hf151–H262 and Hf157–H262 change, so some of the functionals' spread may come from that."}]}]}